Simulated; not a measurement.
{"formula": "Mg3AgAu5", "space_group": "P6_3/mcm", "property": "Bader charges", "method": {"name": "r²SCAN, with Bader's analysis of the density", "program": "our DFT code", "known_error": "In our tests on over 100 crystals, our DFT code's and VASP's mean charges of an element differed by 0.01 e in the median, and by about 0.3 e at most, in perchlorates, where our DFT code's match a calculation with all the electrons."}, "notes": ["Sites are numbered by element in the order of the structure's list, and are given only where an element's atoms differ by 0.05 e or more.", "A Bader charge is not an oxidation state: in a salt it's usually smaller, and in an alloy it also counts how the atoms share the space.", "Our own script averages the atoms' charges, and gives any maximum of the density on a bond between two like atoms of a non-metal or metalloid to those atoms.", "Electrons between the atoms, as in an electride, count as an atom's unless the density has a maximum there.", "The values leave out spin–orbit coupling."], "values": {"mean_charges_e": {"Mg": 1.63, "Ag": -0.1, "Au": -0.96}, "charges_of_unlike_sites_e": {"Au1": -0.69, "Au2": -1.14}, "mean_basin_volumes_Å3": {"Mg": 5.6, "Ag": 18.3, "Au": 24.5}}, "structure": {"cell": {"a": 8.014, "c": 5.662}, "sites": [["Mg", "6g", 0.3471, 0, 0.25], ["Ag", "2b", 0, 0, 0], ["Au", "4d", "1/3", "2/3", 0], ["Au", "6g", 0.6806, 0, 0.25]], "relaxed_in": "r²SCAN", "starting_structure": "a calculated one from the Alexandria database"}, "ground_state": {"method": "r²SCAN", "program": "our DFT code", "energy_above_hull_meV_per_atom": 25, "magnetic_order": "none"}, "run_times": {"this_property": ["Our DFT code, r²SCAN single point with Bader charges (18 atoms, 324 k-points): 1.7 min on 4 vCPUs (Intel Xeon)."]}}